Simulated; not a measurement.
{"formula": "NaLa2WO6", "space_group": "P2_1/c", "property": "a calculation that gave no result", "of": {"calculation": "magnetocrystalline anisotropy", "settings": {"functional": "r2SCAN", "self-consistent": false}}, "method": {"name": "magnetocrystalline anisotropy, for the crystal as relaxed in r²SCAN+U (U = 3 eV on W)", "program": "dft"}, "notes": ["The remaining notes are on the crystal's structure and ground state.", "The gap in r²SCAN+U may be too narrow, but a U on Mo or W can also open a gap in a crystal that is really a metal.", "The magnetic orders were compared without spin–orbit coupling, which is strong on W, and can change which is lowest.", "r²SCAN+U can choose the wrong magnetic order, or give one to a crystal that really has none.", "A U can give moments to a compound with one d electron that really has none, as it does the metal SrVO₃, and VO₂, whose ions really pair."], "caution": "The crystal's structure or ground state is in some doubt; see the notes after the results.", "structure": {"cell": {"a": 5.694, "b": 5.898, "c": 9.885, "beta": 124.67}, "sites": [["Na", "2a", 0, 0, 0], ["La", "4e", 0.2341, 0.0644, 0.7476], ["W", "2d", 0.5, 0, 0.5], ["O", "4e", 0.1652, 0.1697, 0.453], ["O", "4e", 0.2594, 0.7221, 0.4312], ["O", "4e", 0.3822, 0.0395, 0.2691]], "relaxed_in": "r²SCAN+U (U = 3 eV on W)", "starting_structure": "a calculated one from the Alexandria database"}, "ground_state": {"method": "r²SCAN+U", "program": "dft", "energy_above_hull_meV_per_atom": 8, "magnetic_order": "antiferromagnetic", "kind_of_order_is_decided_in_this_method": false}, "notes_on_the_results": {"notes": ["The anisotropy is not settled, since second variation couldn't be solved, and self-consistent runs alone aren't made for an order of so low a symmetry. The finest k-mesh has 60 points, with a smearing of 0.05 eV.", "The remaining notes are on the crystal's structure and ground state.", "The lowest calculated mixture of competing phases rests on the fitted energy of W, with which that metal's compounds are usually off by 0.1 eV for each of its atoms, and seldom by over 0.3. Alloys and other metal-rich compounds of W are left out in r²SCAN+U, and one of them might lower the mixture.", "The magnetic order is undecided, since the lowest states are too close to rank with confidence.", "The gap depends on the order: in r²SCAN+U and on the same k-points, another state, with a net moment of 1.0 μB per formula unit, has a gap that is 0.26 eV narrower."]}, "run_times": {"this_calculation": ["r²SCAN single point with force-theorem magnetic anisotropy, stopped by an error (20 atoms, 36 k-points, spin-polarised): 52 s on 16 vCPUs (Intel Xeon).", "r²SCAN single point, 2 runs (20 atoms, spin-polarised): 31 s (36 k-points) and 34 s (60 k-points) on 16 vCPUs (Intel Xeon).", "pymatgen, Ewald sums of magnetic dipoles: 1 s on 4 vCPUs (Intel Xeon).", "Together these used 31 vCPU-minutes."]}}